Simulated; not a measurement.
{"formula": "NaAg(NO2)2", "space_group": "Fdd2", "property": "relaxed structure and formation energy", "method": {"name": "r²SCAN", "program": "dft", "known_error": "On oxides and halides in our tests, it missed measured formation enthalpies by 0.07 eV per atom and volumes by 1% on average. Its competing phases and elements may have used any of our builds. Put on one zero, their energies agreed within 0.13 meV per atom in nine of ten, but about one magnetic run in fifty ended in another state."}, "notes": ["The hull is built from a list of measured and predicted phases of these elements, in the same method. Most of those were relaxed by a learned potential and then loosely by DFT, which in a few left the potential's cell as it was.", "In our tests the cohesive energies of 22 transition metals missed by 0.4 eV per atom on average, and a compound carries its elements' errors in proportion.", "A label such as N1 counts that element's sites, in the structure's order.", "The formation energy is relative to bcc Na, fcc Ag, N₂ molecules and O₂ molecules.", "r²SCAN puts Cu's and Ag's filled d levels too high, so such a compound's gap is typically 0.8 to 1.5 eV too narrow, and can close."], "structure": {"cell": {"a": 7.506, "b": 11.03, "c": 10.603}, "sites": [["Na", "8a", 0, 0, 0], ["Ag", "8a", 0, 0, 0.4864], ["N", "8a", 0, 0, 0.2782], ["N", "8a", 0, 0, 0.7559], ["O", "16b", 0.0383, 0.4084, 0.1913], ["O", "16b", 0.0303, 0.0939, 0.2156]], "relaxed_in": "r²SCAN", "before_relaxation": {"source": "a measured one from the Crystallography Open Database", "space_group": "Fdd2", "cell": {"a": 7.913, "b": 10.857, "c": 10.721}, "sites": [["Na", "8a", 0, 0, 0], ["Ag", "8a", 0, 0, 0.496], ["N", "8a", 0, 0, 0.286], ["N", "8a", 0, 0, 0.7661], ["O", "16b", 0.041, 0.41, 0.2004], ["O", "16b", 0.044, 0.0931, 0.232]]}}, "values": {"formation_energy_eV_per_atom": -0.547, "energy_above_hull_meV_per_atom": 143, "cohesive_energy_eV_per_atom": 3.66, "band_gap_eV": 2.38, "gap_is_direct": false, "least_direct_gap_eV": 2.49, "density_g_per_cm3": 3.37, "volume_Å3_per_atom": 13.72, "magnetic_order": "none", "dimensions_of_bonding": 3, "is_polar": true, "nearest_neighbours_Å": {"N–O": 1.25, "Ag–N": 2.21, "Na–O": 2.41}, "neighbours": {"Na": "6 O (2 at 2.41, 2 at 2.44 and 2 at 2.52 Å) and 1 N at 2.59 Å [1 more N at 2.95 Å]", "Ag": "1 N at 2.21 Å and 6 O (2 at 2.41, 2 at 2.73 and 2 at 2.82 Å) [1 more N at 2.86 Å]", "N1": "2 O at 1.25 Å (116° apart) and 1 Ag at 2.21 Å", "N2": "2 O at 1.25 Å (114° apart) and 1 Na at 2.59 Å", "O1": "1 N at 1.25 Å, 2 Ag at 2.41 and 2.82 Å and 1 Na at 2.44 Å", "O2": "1 N at 1.25 Å, 2 Na at 2.41 and 2.52 Å and 1 Ag at 2.73 Å"}, "shortest_distances_of_other_pairs_Å": {"Na–Ag": 3.76}, "lowest_mixture_of_other_formulas": [{"formula": "NaNO3", "space_group": "R-3c", "share_of_atoms": 0.625, "formation_energy_eV_per_atom": -1.001, "structure_is_from": "the Materials Project"}, {"formula": "AgNO3", "space_group": "Pbca", "share_of_atoms": 0.156, "formation_energy_eV_per_atom": -0.3, "structure_is_from": "the Materials Project"}, {"formula": "Ag3O", "space_group": "P-31m", "share_of_atoms": 0.125, "formation_energy_eV_per_atom": -0.128, "structure_is_from": "the Materials Project"}, {"formula": "N2", "space_group": "Pa-3", "share_of_atoms": 0.094, "formation_energy_eV_per_atom": -0.016, "structure_is_from": "the Materials Project"}], "energy_above_that_mixture_meV_per_atom": 143}, "measured": ["Measured at an unlisted temperature: a = 7.913 Å, b = 10.857 Å and c = 10.721 Å (Skelton and White, Australian Journal of Chemistry, 1979; COD 1509471). The relaxed volume is 4.7% smaller. In the measured cell, the relaxed fractional coordinates put every atom within 0.13 Å of its measured place. One Na atom's nearest N in the measured crystal lies at 2.51 Å, and in the relaxed one those two lie 2.59 Å apart. One N atom's 2 nearest O in the measured crystal lie at a mean of 1.22 Å, and in the relaxed one the same atoms lie at a mean of 1.25 Å. Either the calculation or the measurement may be at fault, since published coordinates are often much less sure than the cell.", "Measured: density 3.26 g/cm³ (II, 298 K).", "Measured: volume 14.39 Å³/atom (diffraction)."], "notes_on_the_results": {"notes": ["DFT reaches this structure both by itself and after a learned potential has taken the relaxation's first steps. No distortion of lower symmetry was looked for, except any that an order of spins or orbitals brings, so the crystal may be unstable against one.", "Through its 6 O, Na shares edges with 2 Ag, and corners with 4 Na (Na–O–Na 119°) and 4 Ag. Through its 6 O, Ag shares edges with 2 Na, and corners with 4 Na and 4 Ag (Ag–O–Ag 109°). That count leaves out N.", "Another structure of this formula, one from the Materials Project in space group F222, lies 9 meV per atom above the crystal.", "The relaxed crystal is itself among the listed phases, one from the Materials Project, and the Materials Project or the COD lists a sample in its space group.", "No moments survive from a start with parallel spins.", "The band gap is indirect, from a point near k = (0.03, 0, 0.8) to a point near k = (0, 0.87, 0). The least direct gap lies at a point near k = (0.01, 0.7, 0). Here k is in the reciprocal axes of the conventional cell."]}, "run_times": {"relaxation_and_ground_state": ["r²SCAN single point, 3 runs (16 atoms): from 17 s (36 k-points, spin-polarised) to 21 s (192 k-points) on 4 vCPUs (AMD EPYC), summing to 55 s.", "r²SCAN relaxation, 2 runs (16 atoms): 19 s (3×3×3 k-mesh, 9 steps) and 21 s (36 k-points, 7 steps) on 4 vCPUs (AMD EPYC).", "r²SCAN single point with band energies, 3 runs (16 atoms, 36 k-points): from 13 s (bands at 18 k-points) to 23 s (bands at 58 k-points) on 4 vCPUs (AMD EPYC), summing to 53 s.", "Together these used 9.9 vCPU-minutes."]}}